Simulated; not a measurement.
{"formula": "PtAlO4", "space_group": "I4_1md", "property": "lattice thermal conductivity", "of": {"temperature_K": 600}, "method": {"name": "the phonons' Boltzmann equation with three-phonon, four-phonon and isotope scattering but none by electrons or spins, and wave-like tunnelling between branches, on forces from r²SCAN", "program": "The DFT code, phono3py 4.13 and FourPhonon 1.3, with our own scripts for the force constants", "known_error": "In our test on six metals, against the lattice's part in published calculations that have the electrons' scattering, three came within 15% and three were about 2 to 4 times too high, and four carbides and nitrides that we checked for their high values were 4 to 9 times too high."}, "notes": ["The conductivity is a mean over directions, for the perfect lattice as it is at 0 K, whether or not that survives to this temperature.", "The force constants were fitted to the forces in 118 randomly displaced supercells, without the long-range forces of Born charges, which need a gap.", "The forces are those of the ferromagnetic state that was calculated, at 0 K. Heat that the spins carry is left out, and so is their scattering of phonons. That scattering would lower the lattice's part, above all where the spins are disordered.", "In r²SCAN the crystal has no gap, or one of under 0.1 eV. Heat that electrons carry, which is most of a good metal's, is left out, and so is their scattering of phonons. In our test, InAs, InSb and black phosphorus, whose calculated gaps are under 0.1 eV, came within 13% of their measured conductivities. Cu, TiC and θ-TaN came within 15% of the lattice's part in published calculations that have that scattering, but W was 4 times as high. Al was about 2 to 3.5 times as high as published even without it. TiN, HfN, TaC and NbC, which were checked for their high values, were 4 to 9 times as high as published lattice parts.", "The strongest bonds set the cubic forces' share, which says little of a loosely held atom.", "The carriers' medians are weighted by the heat that each mode carries, and that of the free path needn't be the product of the other two. These medians follow whichever modes still carry the heat, so more scattering can raise them.", "Branches are counted from the lowest at each wavevector.", "The phonons' mesh has 686 wavevectors, and a listed mode's share of the heat is that of all its equivalent wavevectors together. The modes nearest Γ also stand for the longer waves that the mesh misses, so their shares, and those of the lowest frequencies, depend on the mesh.", "Tunnelling between branches is in the conductivity, and is left out of the shares of the heat and of the medians.", "The crystal is taken as perfectly ordered, and any mixing of its elements on one kind of site, as in a solid solution, would usually lower the conductivity, and greatly if their masses differ widely.", "An element's sites are numbered in the order in which the structure lists them.", "The heat capacity and the diffusivity too are the vibrations' alone.", "The supercells' electrons are smeared by 0.2 eV, which weakens any anomaly that comes from the Fermi surface.", "Wavevectors q are in the reciprocal axes of the conventional cell.", "The values leave out spin–orbit coupling.", "The remaining notes are on the crystal's structure and ground state.", "Without a U, r²SCAN can turn an insulating oxide or halide with moments into a metal.", "r²SCAN can give a metal moments that are too large, or that the real one lacks, and can choose the wrong order."], "values": {"conductivity_W_per_m_K": 17, "conductivity_by_axis_W_per_m_K": {"a": 16, "b": 16, "c": 17}, "isotopically_pure_conductivity_W_per_m_K": 17, "conductivity_in_100_nm_grains_W_per_m_K": 9.8, "frequency_below_which_heat_is_carried_in_100_nm_grains_cm-1": {"50%": 114, "90%": 256}, "percent_of_heat_by_the_lowest_three_branches_in_100_nm_grains": 76, "lattice_thermal_diffusivity_mm2_per_s": 4.4, "isochoric_heat_capacity_MJ_per_m3_K": 3.77, "heat_carriers": {"median_free_path_nm": 53, "median_speed_km_per_s": 3.7, "median_lifetime_ps": 13, "percent_of_heat_capacity_that_carries_half_the_heat": 1.1}, "frequency_below_which_heat_is_carried_cm-1": {"50%": 88, "90%": 198}, "percent_of_heat_by_frequency_cm-1": {"0 to 50": 22, "50 to 100": 36, "100 to 150": 24, "150 to 200": 8, "200 to 250": 3, "250 to 300": 2, "over 300": 4}, "percent_of_heat_by_branch": {"1": 40, "2": 21, "3": 24, "4": 2, "5": 2, "6": 1, "7 to 36": 9}, "modes_that_carry_the_most_heat": [{"branch": 1, "at": "q = (1/7, 0, 0)", "equivalent_wavevectors": 4, "frequency_cm-1": 18, "speed_km_per_s": 2.5, "lifetime_ps": 420, "percent_of_heat": 5.8}, {"branch": 1, "at": "q = (1/7, 0, 1/7)", "equivalent_wavevectors": 8, "frequency_cm-1": 37, "speed_km_per_s": 3.7, "lifetime_ps": 66, "percent_of_heat": 3.8}, {"branch": 2, "at": "q = (1/7, 0, 0)", "equivalent_wavevectors": 4, "frequency_cm-1": 30, "speed_km_per_s": 4.0, "lifetime_ps": 92, "percent_of_heat": 3.3}, {"branch": 3, "at": "q = (0, 0, 1/7)", "equivalent_wavevectors": 2, "frequency_cm-1": 62, "speed_km_per_s": 7.5, "lifetime_ps": 47, "percent_of_heat": 3.3}, {"branch": 3, "at": "q = (1/7, 0, 1/7)", "equivalent_wavevectors": 8, "frequency_cm-1": 80, "speed_km_per_s": 6.9, "lifetime_ps": 16, "percent_of_heat": 3.1}, {"branch": 3, "at": "q = (1/7, 1/7, 1/7)", "equivalent_wavevectors": 8, "frequency_cm-1": 90, "speed_km_per_s": 6.4, "lifetime_ps": 17, "percent_of_heat": 2.5}, {"branch": 1, "at": "q = (1/7, 1/7, 1/7)", "equivalent_wavevectors": 8, "frequency_cm-1": 51, "speed_km_per_s": 3.8, "lifetime_ps": 37, "percent_of_heat": 1.9}, {"branch": 3, "at": "q = (2/7, 1/7, 1/7)", "equivalent_wavevectors": 16, "frequency_cm-1": 122, "speed_km_per_s": 5.6, "lifetime_ps": 9.2, "percent_of_heat": 1.8}], "heat_capacity_weighted_anharmonic_linewidth_percent_of_frequency": 1.4, "cubic_forces_at_classical_thermal_displacements_percent_of_harmonic": 16, "four_phonon_percent_of_heat_carrying_phonons_scattering": 4, "tunnelling_percent_of_conductivity": 3}, "structure": {"cell": {"a": 6.286, "c": 5.988}, "sites": [["Pt", "4a", 0, 0, 0], ["Al", "4a", 0, 0, 0.4851], ["O", "8b", 0, 0.3013, 0.5044], ["O", "8b", 0, 0.3084, 0.9866]], "relaxed_in": "r²SCAN", "starting_structure": "a calculated one from the Open Quantum Materials Database"}, "ground_state": {"method": "r²SCAN", "program": "dft", "energy_above_hull_meV_per_atom": 13, "magnetic_order": "ferromagnetic"}, "notes_on_the_results": {"notes": ["The conductivity would be 5% higher without four-phonon scattering, and unchanged in the relaxation-time approximation.", "Our own correction for the longest sound waves, which phono3py's mesh samples poorly, gives 13% of the conductivity.", "The grains' walls are taken to scatter every phonon. The conductivity in grains includes 0.47 W/(m K) of tunnelling, which was calculated again with the walls' scattering added to the modes' widths.", "By the fitted force constants, the lowest optical mode at Γ is 149 cm⁻¹, moving the atoms mostly perpendicular to c, with 100% of its kinetic energy on O (50% on O2 and 50% on O1); and the lowest mode of the waves that double the cell, at q = (1/2, 0, 1/2), is 109 cm⁻¹, moving the atoms mostly perpendicular to c, with 85% of its kinetic energy on Pt and 12% on O. A mode can be low because its atoms are heavy, so these shares needn't show which atom is held most loosely.", "A separate calculation of its harmonic spectrum, by frozen waves, found no imaginary mode at its own wavevectors.", "The remaining notes are on the crystal's structure and ground state.", "Spin–orbit coupling takes the ground state's density of states at the Fermi level from 0.13 to 0.17 per eV per atom."]}, "run_times": {"this_property": ["Drawing of randomly displaced supercells: 2 s on 4 vCPUs (AMD EPYC).", "r²SCAN single point, 122 runs (spin-polarised): from 15 s (36 atoms, 45 k-points) to 1.8 min (60 atoms, 96 k-points) on 16 vCPUs (AMD EPYC), summing to 76 min.", "phono3py and FourPhonon, phonon Boltzmann transport with three-phonon scattering and randomly sampled four-phonon processes, after a fit of force constants to given forces (12 atoms, 686 three-phonon q-points): 2.4 min on 16 vCPUs (AMD EPYC).", "Together these used 21 vCPU-hours."]}}